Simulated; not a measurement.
{"formula": "Ag2BO2F", "space_group": "Cmcm", "property": "effective masses", "method": {"name": "r²SCAN without spin–orbit coupling or phonons, as the bare bands' conductivity masses, averaged over each edge's carriers at 300 K", "program": "The DFT code and BoltzTraP2 26.3.1"}, "notes": ["A carrier's mass is the harmonic mean over directions.", "The distance to the next band is the least at one k-point, among the states within 0.1 eV of the edge.", "The remaining notes are on the crystal's structure and ground state.", "r²SCAN puts Cu's and Ag's filled d levels too high, so such a compound's gap is typically 0.8 to 1.5 eV too narrow, and can close."], "caution": "Some of these results are doubtful; see the notes after them.", "structure": {"cell": {"a": 10.316, "b": 6.307, "c": 5.518}, "sites": [["Ag", "8g", 0.2232, 0.072, 0.25], ["B", "4c", 0, 0.6919, 0.25], ["O", "8g", 0.1169, 0.7857, 0.25], ["F", "4c", 0, 0.4723, 0.25]], "relaxed_in": "r²SCAN", "starting_structure": "a calculated one from the Alexandria database"}, "values": {"electron_mass_mₑ": 0.77, "electron_masses_by_direction_mₑ": {"along a": 0.62, "along b": 0.62, "along c": 1.4}, "electron_density_of_states_mass_mₑ": 0.81, "effective_density_of_conduction_states_at_300_K_per_cm3": 1.8e+19, "conduction_bottom_at": "Γ", "distance_to_the_next_conduction_band_eV": 2.26, "hole_mass_mₑ": 3.6, "hole_masses_by_direction_mₑ": {"along b": 2.8, "along a": 3.5, "along c": 5.3}, "hole_density_of_states_mass_mₑ": 5.7, "effective_density_of_valence_states_at_300_K_per_cm3": 3.4e+20, "valence_top_at": "Γ", "distance_to_the_next_valence_band_eV": 0.29}, "ground_state": {"method": "r²SCAN", "program": "dft", "energy_above_hull_meV_per_atom": 89, "magnetic_order": "none"}, "notes_on_the_results": {"notes": ["The gap of these bands, 1.57 eV, is well under HSE06's with spin–orbit coupling, 2.68, so their edges may be other states than the real ones, or have other shapes."], "on_the_method": {"known_error": "We have no test on bands as narrow as its holes', whose masses depend strongly on the functional, and whose real carriers often hop as small polarons."}}, "run_times": {"this_property": ["r²SCAN single point with band energies, 2 runs (12 atoms, 60 k-points): 4 s (bands at 1 k-point) and 9 s (bands at 60 k-points) on 4 vCPUs (AMD EPYC).", "r²SCAN single point with band energies, 4 runs (12 atoms, 60 k-points): from 8 s (bands at 153 k-points) to 11 s (bands at 320 k-points) on 16 vCPUs (AMD EPYC), summing to 37 s.", "BoltzTraP2, band interpolation and Boltzmann transport (12 atoms, 3 bands, 428 irreducible k-points): 6 s on 4 vCPUs (AMD EPYC).", "Together these used 11 vCPU-minutes."]}}